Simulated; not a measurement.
{"material": "amorphous Mg₂Ta₂O₇ on GaN", "family": "amorphous insulators on GaN and silicon carbide", "design": {"channel": "GaN", "host": "Mg", "guest": "Ta", "share": 0.5, "nitrogen": 0}, "what": "one periodic stack of amorphous Mg₂Ta₂O₇ and GaN(0001), with two interfaces", "formula": "Ga120Mg20Ta20H18N120O79", "method": "Quenched from the melt with the learned potential PET-MAD, and partly relaxed in r²SCAN with the channel's inner planes held. The barriers use this stack's line-up, HSE06 edges for the channel, and dielectric-dependent PBE0 edges for the vibrating glass. The channel is two mirrored halves, whose backs are capped with hydrogen and face each other across a gap.", "check_against_measurements": {"summary": "Barriers for holes were compared with 18 photoemission values from three groups, mostly of simple oxides on GaN. A change of insulator within one group's values was 0.63 eV off, against 1.03 eV for predicting no change, but among the metal oxides alone it was hardly better than predicting no change. Barriers for electrons failed the same check (1.6 eV off, no better than no change), and oxynitrides, the interface's own dipole and the other properties are unchecked.", "properties": {"barrier for holes": {"bar": "missed, with an error in a change of 0.63 eV, where 0.5 was allowed and predicting no change gives 1.03", "least_change_taken_as_resolved": "0.65 eV"}}, "failed": {"barrier for electrons": "an error in a change of 1.63 eV, against a bar of 0.50 and 1.60 for predicting no change"}}, "known_limit": "Against 12 measured cases on GaN and SiC, ten of this method's conduction edges were within about 0.8 eV, as often high as low. MgO's was about 3 eV too low, and that of an oxide of Al and Ti 1.5 eV too high. So a change in the barrier for electrons between insulators was no better than predicting none.", "caveats": ["By our own rule, a cell is partly crystallised if its cations' strongest Bragg peak is over half a perfect crystal's. Glassy ones have 0.15 to 0.4 of it, and some lie between.", "The hybrid's gaps of these glasses can miss those of real films by about 2 eV either way. Silica's is 9.9 eV against a measured 8.9 (Afanas'ev and Stesmans, 2000), and MgO's barriers on GaN are 2.3 eV for holes and 0.1 for electrons, against a measured 1.2 and 2.8 (Supardan and colleagues, 2019)."], "against_photoemission": "This very pair wasn't compared. In the check's MgO on GaN, the insulator's conduction edge over the channel's valence edge is 2.91 eV below one group's measured value, and the barrier for holes is 1.12 eV above one group's measured value. In the check's Ta₂O₅ on GaN, the insulator's conduction edge over the channel's valence edge is 0.78 eV above one group's measured value, and the barrier for holes is 0.44 eV above one group's measured value. This design may miss by another amount.", "quench_ps": 14.1, "partly_crystallised": false, "strongest_bragg_peak_of_the_cations": 0.256, "barriers_ev": {"electrons": 1.75, "holes": 1.386}, "r2scan_gap_at_one_k_point_ev": 2.271, "largest_force_left_ev_angstrom": 0.096, "structure_from_learned_potential": {"lattice_angstrom": [[9.567, 5.524, 0.0], [-9.567, 5.524, 0.0], [0.0, 0.0, 46.363]], "sites_fractional": [["Ga", 0.9963, 0.4994, 0.6034], ["Ga", 0.1665, 0.8317, 0.6046], ["Ga", 0.0026, 0.0016, 0.6041], ["Ga", 0.1672, 0.3335, 0.6042], ["Ga", 0.3318, 0.6642, 0.6056], ["Ga", 0.3344, 0.1667, 0.6074], ["Ga", 0.4965, 0.4987, 0.6062], ["Ga", 0.6658, 0.8289, 0.6063], ["Ga", 0.5001, 0.9986, 0.6041], ["Ga", 0.6659, 0.3305, 0.604], ["Ga", 0.8296, 0.6638, 0.6051], ["Ga", 0.833, 0.1655, 0.6051], ["N", 0.1664, 0.6658, 0.5912], ["N", 0.3333, 0.9999, 0.5917], ["N", 0.1701, 0.1683, 0.5911], ["N", 0.333, 0.5002, 0.5909], ["N", 0.5, 0.831, 0.5919], ["N", 0.4989, 0.3326, 0.5925], ["N", 0.6638, 0.6636, 0.5914], ["N", 0.8322, 0.9974, 0.5923], ["N", 0.6666, 0.1648, 0.5906], ["N", 0.8294, 0.4985, 0.5903], ["N", 0.9979, 0.8303, 0.5916], ["N", 0.9986, 0.3324, 0.5912], ["Ga", 0.1672, 0.6668, 0.5491], ["Ga", 0.3335, 0.0006, 0.5494], ["Ga", 0.1679, 0.1672, 0.5492], ["Ga", 0.3337, 0.5004, 0.5491], ["Ga", 0.5001, 0.8327, 0.5495], ["Ga", 0.4994, 0.3333, 0.5497], ["Ga", 0.666, 0.666, 0.5494], ["Ga", 0.8328, 0.9993, 0.5495], ["Ga", 0.6669, 0.1665, 0.5488], ["Ga", 0.8326, 0.5, 0.5487], ["Ga", 0.9995, 0.8324, 0.5492], ["Ga", 0.9999, 0.3331, 0.549], ["N", 0.0, 0.5, 0.5353], ["N", 0.1667, 0.8333, 0.5353], ["N", 0.0, 0.0, 0.5353], ["N", 0.1667, 0.3333, 0.5353], ["N", 0.3333, 0.6667, 0.5353], ["N", 0.3333, 0.1667, 0.5353], ["N", 0.5, 0.5, 0.5353], ["N", 0.6667, 0.8333, 0.5353], ["N", 0.5, 0.0, 0.5353], ["N", 0.6667, 0.3333, 0.5353], ["N", 0.8333, 0.6667, 0.5353], ["N", 0.8333, 0.1667, 0.5353], ["Ga", 0.0, 0.5, 0.4931], ["Ga", 0.1667, 0.8333, 0.4931], ["Ga", 0.0, 0.0, 0.4931], ["Ga", 0.1667, 0.3333, 0.4931], ["Ga", 0.3333, 0.6667, 0.4931], ["Ga", 0.3333, 0.1667, 0.4931], ["Ga", 0.5, 0.5, 0.4931], ["Ga", 0.6667, 0.8333, 0.4931], ["Ga", 0.5, 0.0, 0.4931], ["Ga", 0.6667, 0.3333, 0.4931], ["Ga", 0.8333, 0.6667, 0.4931], ["Ga", 0.8333, 0.1667, 0.4931], ["N", 0.1667, 0.6667, 0.4793], ["N", 0.3333, 1.0, 0.4793], ["N", 0.1667, 0.1667, 0.4793], ["N", 0.3333, 0.5, 0.4793], ["N", 0.5, 0.8333, 0.4793], ["N", 0.5, 0.3333, 0.4793], ["N", 0.6667, 0.6667, 0.4793], ["N", 0.8333, 1.0, 0.4793], ["N", 0.6667, 0.1667, 0.4793], ["N", 0.8333, 0.5, 0.4793], ["N", 0.0, 0.8333, 0.4793], ["N", 1.0, 0.3333, 0.4793], ["Ga", 0.1667, 0.6667, 0.4371], ["Ga", 0.3333, 1.0, 0.4371], ["Ga", 0.1667, 0.1667, 0.4371], ["Ga", 0.3333, 0.5, 0.4371], ["Ga", 0.5, 0.8333, 0.4371], ["Ga", 0.5, 0.3333, 0.4371], ["Ga", 0.6667, 0.6667, 0.4371], ["Ga", 0.8333, 1.0, 0.4371], ["Ga", 0.6667, 0.1667, 0.4371], ["Ga", 0.8333, 0.5, 0.4371], ["Ga", 0.0, 0.8333, 0.4371], ["Ga", 1.0, 0.3333, 0.4371], ["N", 0.0, 0.5, 0.4233], ["N", 0.1667, 0.8333, 0.4233], ["N", 0.0, 0.0, 0.4233], ["N", 0.1667, 0.3333, 0.4233], ["N", 0.3333, 0.6667, 0.4233], ["N", 0.3333, 0.1667, 0.4233], ["N", 0.5, 0.5, 0.4233], ["N", 0.6667, 0.8333, 0.4233], ["N", 0.5, 0.0, 0.4233], ["N", 0.6667, 0.3333, 0.4233], ["N", 0.8333, 0.6667, 0.4233], ["N", 0.8333, 0.1667, 0.4233], ["Ga", 0.0, 0.5, 0.3811], ["Ga", 0.1667, 0.8333, 0.3811], ["Ga", 0.0, 0.0, 0.3811], ["Ga", 0.1667, 0.3333, 0.3811], ["Ga", 0.3333, 0.6667, 0.3811], ["Ga", 0.3333, 0.1667, 0.3811], ["Ga", 0.5, 0.5, 0.3811], ["Ga", 0.6667, 0.8333, 0.3811], ["Ga", 0.5, 0.0, 0.3811], ["Ga", 0.6667, 0.3333, 0.3811], ["Ga", 0.8333, 0.6667, 0.3811], ["Ga", 0.8333, 0.1667, 0.3811], ["N", 0.1667, 0.6667, 0.3673], ["N", 0.3333, 1.0, 0.3673], ["N", 0.1667, 0.1667, 0.3673], ["N", 0.3333, 0.5, 0.3673], ["N", 0.5, 0.8333, 0.3673], ["N", 0.5, 0.3333, 0.3673], ["N", 0.6667, 0.6667, 0.3673], ["N", 0.8333, 1.0, 0.3673], ["N", 0.6667, 0.1667, 0.3673], ["N", 0.8333, 0.5, 0.3673], ["N", 0.0, 0.8333, 0.3673], ["N", 1.0, 0.3333, 0.3673], ["H", 0.3333, 1.0, 0.3453], ["H", 0.1667, 0.1667, 0.3453], ["H", 0.3333, 0.5, 0.3453], ["H", 0.5, 0.8333, 0.3453], ["H", 0.6667, 0.6667, 0.3453], ["H", 0.6667, 0.1667, 0.3453], ["H", 0.8333, 0.5, 0.3453], ["H", 0.0, 0.8333, 0.3453], ["H", 1.0, 0.3333, 0.3453], ["Ga", 0.9999, 0.4996, 0.9996], ["Ga", 0.171, 0.8356, 0.0017], ["Ga", 0.0052, 0.0033, 0.9986], ["Ga", 0.1637, 0.3333, 0.9996], ["Ga", 0.3376, 0.6702, 0.9998], ["Ga", 0.3339, 0.1703, 0.0003], ["Ga", 0.5006, 0.5017, 0.0007], ["Ga", 0.6703, 0.8349, 0.0007], ["Ga", 0.5046, 0.0043, 0.003], ["Ga", 0.6706, 0.3358, 0.9975], ["Ga", 0.8341, 0.6677, 0.9996], ["Ga", 0.8362, 0.1677, 0.9995], ["N", 0.1676, 0.6665, 0.0132], ["N", 0.3346, 0.0042, 0.0149], ["N", 0.1674, 0.1688, 0.0139], ["N", 0.3335, 0.5012, 0.0131], ["N", 0.5046, 0.8345, 0.0147], ["N", 0.5029, 0.3351, 0.0129], ["N", 0.6679, 0.6668, 0.0141], ["N", 0.8377, 0.0, 0.0136], ["N", 0.672, 0.1731, 0.0138], ["N", 0.8346, 0.5022, 0.0132], ["N", 0.0014, 0.8339, 0.013], ["N", 0.9999, 0.3362, 0.0145], ["Ga", 0.1664, 0.6659, 0.0558], ["Ga", 0.3334, 0.001, 0.0566], ["Ga", 0.1664, 0.1669, 0.0558], ["Ga", 0.333, 0.4999, 0.0556], ["Ga", 0.5008, 0.833, 0.0564], ["Ga", 0.501, 0.3334, 0.0555], ["Ga", 0.6671, 0.6668, 0.0561], ["Ga", 0.8343, 0.0003, 0.0556], ["Ga", 0.6685, 0.1688, 0.0558], ["Ga", 0.8334, 0.4999, 0.0554], ["Ga", 0.9997, 0.8336, 0.0556], ["Ga", 0.9999, 0.3337, 0.056], ["N", 0.0, 0.5, 0.0698], ["N", 0.1667, 0.8333, 0.0698], ["N", 0.0, 0.0, 0.0698], ["N", 0.1667, 0.3333, 0.0698], ["N", 0.3333, 0.6667, 0.0698], ["N", 0.3333, 0.1667, 0.0698], ["N", 0.5, 0.5, 0.0698], ["N", 0.6667, 0.8333, 0.0698], ["N", 0.5, 0.0, 0.0698], ["N", 0.6667, 0.3333, 0.0698], ["N", 0.8333, 0.6667, 0.0698], ["N", 0.8333, 0.1667, 0.0698], ["Ga", 0.0, 0.5, 0.112], ["Ga", 0.1667, 0.8333, 0.112], ["Ga", 0.0, 0.0, 0.112], ["Ga", 0.1667, 0.3333, 0.112], ["Ga", 0.3333, 0.6667, 0.112], ["Ga", 0.3333, 0.1667, 0.112], ["Ga", 0.5, 0.5, 0.112], ["Ga", 0.6667, 0.8333, 0.112], ["Ga", 0.5, 0.0, 0.112], ["Ga", 0.6667, 0.3333, 0.112], ["Ga", 0.8333, 0.6667, 0.112], ["Ga", 0.8333, 0.1667, 0.112], ["N", 0.1667, 0.6667, 0.1258], ["N", 0.3333, 1.0, 0.1258], ["N", 0.1667, 0.1667, 0.1258], ["N", 0.3333, 0.5, 0.1258], ["N", 0.5, 0.8333, 0.1258], ["N", 0.5, 0.3333, 0.1258], ["N", 0.6667, 0.6667, 0.1258], ["N", 0.8333, 1.0, 0.1258], ["N", 0.6667, 0.1667, 0.1258], ["N", 0.8333, 0.5, 0.1258], ["N", 0.0, 0.8333, 0.1258], ["N", 1.0, 0.3333, 0.1258], ["Ga", 0.1667, 0.6667, 0.1681], ["Ga", 0.3333, 1.0, 0.1681], ["Ga", 0.1667, 0.1667, 0.1681], ["Ga", 0.3333, 0.5, 0.1681], ["Ga", 0.5, 0.8333, 0.1681], ["Ga", 0.5, 0.3333, 0.1681], ["Ga", 0.6667, 0.6667, 0.1681], ["Ga", 0.8333, 1.0, 0.1681], ["Ga", 0.6667, 0.1667, 0.1681], ["Ga", 0.8333, 0.5, 0.1681], ["Ga", 0.0, 0.8333, 0.1681], ["Ga", 1.0, 0.3333, 0.1681], ["N", 0.0, 0.5, 0.1819], ["N", 0.1667, 0.8333, 0.1819], ["N", 0.0, 0.0, 0.1819], ["N", 0.1667, 0.3333, 0.1819], ["N", 0.3333, 0.6667, 0.1819], ["N", 0.3333, 0.1667, 0.1819], ["N", 0.5, 0.5, 0.1819], ["N", 0.6667, 0.8333, 0.1819], ["N", 0.5, 0.0, 0.1819], ["N", 0.6667, 0.3333, 0.1819], ["N", 0.8333, 0.6667, 0.1819], ["N", 0.8333, 0.1667, 0.1819], ["Ga", 0.0, 0.5, 0.2241], ["Ga", 0.1667, 0.8333, 0.2241], ["Ga", 0.0, 0.0, 0.2241], ["Ga", 0.1667, 0.3333, 0.2241], ["Ga", 0.3333, 0.6667, 0.2241], ["Ga", 0.3333, 0.1667, 0.2241], ["Ga", 0.5, 0.5, 0.2241], ["Ga", 0.6667, 0.8333, 0.2241], ["Ga", 0.5, 0.0, 0.2241], ["Ga", 0.6667, 0.3333, 0.2241], ["Ga", 0.8333, 0.6667, 0.2241], ["Ga", 0.8333, 0.1667, 0.2241], ["N", 0.1667, 0.6667, 0.2379], ["N", 0.3333, 1.0, 0.2379], ["N", 0.1667, 0.1667, 0.2379], ["N", 0.3333, 0.5, 0.2379], ["N", 0.5, 0.8333, 0.2379], ["N", 0.5, 0.3333, 0.2379], ["N", 0.6667, 0.6667, 0.2379], ["N", 0.8333, 1.0, 0.2379], ["N", 0.6667, 0.1667, 0.2379], ["N", 0.8333, 0.5, 0.2379], ["N", 0.0, 0.8333, 0.2379], ["N", 1.0, 0.3333, 0.2379], ["H", 0.3333, 1.0, 0.2599], ["H", 0.1667, 0.1667, 0.2599], ["H", 0.3333, 0.5, 0.2599], ["H", 0.5, 0.8333, 0.2599], ["H", 0.6667, 0.6667, 0.2599], ["H", 0.6667, 0.1667, 0.2599], ["H", 0.8333, 0.5, 0.2599], ["H", 0.0, 0.8333, 0.2599], ["H", 1.0, 0.3333, 0.2599], ["O", 0.796, 0.6348, 0.6451], ["O", 0.8369, 0.3335, 0.6877], ["O", 0.8555, 0.3584, 0.912], ["O", 0.9413, 0.5965, 0.8016], ["O", 0.1711, 0.8372, 0.6452], ["O", 0.1969, 0.9819, 0.8016], ["O", 0.284, 0.9472, 0.8635], ["O", 0.1375, 0.3323, 0.9612], ["O", 0.0165, 0.2291, 0.7927], ["Ta", 0.5965, 0.8084, 0.8857], ["Mg", 0.0862, 0.7749, 0.8153], ["O", 0.4803, 0.6479, 0.6888], ["Ta", 0.1295, 0.7851, 0.8804], ["O", 0.1011, 0.9292, 0.9049], ["O", 0.4974, 0.0006, 0.9645], ["Mg", 0.8083, 0.2042, 0.8811], ["O", 0.0223, 0.0186, 0.7462], ["Mg", 0.1613, 0.4201, 0.7644], ["Ta", 0.3074, 0.4843, 0.6715], ["O", 0.9781, 0.5192, 0.6424], ["O", 0.2213, 0.2826, 0.7534], ["O", 0.9658, 0.3411, 0.7496], ["Mg", 0.9379, 0.7385, 0.7213], ["Ta", 0.11, 0.3181, 0.8319], ["Mg", 0.484, 0.8239, 0.669], ["O", 0.6744, 0.3618, 0.9576], ["O", 0.6668, 0.0061, 0.8655], ["O", 0.2575, 0.7577, 0.8035], ["O", 0.1186, 0.7985, 0.7412], ["Ta", 0.6611, 0.6599, 0.9377], ["O", 0.2599, 0.1042, 0.7007], ["Mg", 0.5763, 0.0504, 0.7264], ["O", 0.4281, 0.2535, 0.8414], ["O", 0.6554, 0.9976, 0.6918], ["Ta", 0.7888, 0.4896, 0.7805], ["O", 0.973, 0.6109, 0.6929], ["O", 0.1707, 0.3516, 0.6437], ["O", 0.1581, 0.6586, 0.8541], ["Mg", 0.995, 0.4805, 0.7208], ["O", 0.7593, 0.0268, 0.802], ["O", 0.7502, 0.071, 0.7445], ["O", 0.423, 0.9362, 0.7529], ["Mg", 0.4411, 0.2675, 0.6824], ["O", 0.3139, 0.3534, 0.6954], ["O", 0.68, 0.5155, 0.9147], ["Ta", 0.293, 0.6501, 0.8297], ["O", 0.2719, 0.4666, 0.8529], ["O", 0.5341, 0.9071, 0.9118], ["O", 0.9231, 0.1567, 0.91], ["Mg", 0.2509, 0.0774, 0.8396], ["O", 0.1472, 0.4848, 0.6877], ["Mg", 0.6107, 0.623, 0.8232], ["O", 0.9448, 0.6424, 0.9038], ["O", 0.9945, 0.7807, 0.8527], ["Ta", 0.8228, 0.4896, 0.6687], ["O", 0.2359, 0.7575, 0.9099], ["Ta", 0.651, 0.6604, 0.6732], ["Ta", 0.667, 0.1498, 0.6682], ["Mg", 0.9975, 0.2951, 0.6698], ["O", 0.493, 0.724, 0.8115], ["O", 0.8323, 0.1737, 0.6451], ["O", 0.9747, 0.4855, 0.9589], ["O", 0.8534, 0.1586, 0.9612], ["Ta", 0.5407, 0.3487, 0.871], ["O", 0.6864, 0.7909, 0.8507], ["Ta", 0.1972, 0.0041, 0.9389], ["O", 0.3499, 0.707, 0.961], ["O", 0.3675, 0.0309, 0.9203], ["O", 0.4356, 0.7573, 0.8619], ["O", 0.8467, 0.5498, 0.7433], ["Mg", 0.4739, 0.0272, 0.8821], ["O", 0.1916, 0.4853, 0.8049], ["Mg", 0.1126, 0.0994, 0.7864], ["O", 0.0023, 0.1626, 0.6997], ["Ta", 0.0044, 0.3206, 0.9336], ["O", 0.3158, 0.8028, 0.6951], ["O", 0.0281, 0.8817, 0.6923], ["O", 0.4754, 0.4993, 0.6462], ["O", 0.6566, 0.5309, 0.8559], ["O", 0.4128, 0.34, 0.8997], ["Mg", 0.3228, 0.4652, 0.895], ["O", 0.3353, 0.1523, 0.6471], ["Mg", 0.8207, 0.6953, 0.8761], ["O", 0.5041, 0.9951, 0.8194], ["Mg", 0.3567, 0.9558, 0.7918], ["O", 0.6149, 0.2325, 0.8803], ["O", 0.5541, 0.1725, 0.6964], ["Mg", 0.1556, 0.6642, 0.6666], ["O", 0.505, 0.6356, 0.9079], ["Ta", 0.8423, 0.1962, 0.7744], ["O", 0.6779, 0.3176, 0.6444], ["O", 0.5282, 0.005, 0.644], ["Mg", 0.8192, 0.9854, 0.712], ["Mg", 0.8594, 0.003, 0.9391], ["O", 0.3232, 0.6624, 0.6457], ["O", 0.7431, 0.2906, 0.7842], ["Ta", 0.3813, 0.8601, 0.9385], ["Ta", 0.1453, 0.1615, 0.7219], ["O", 0.953, 0.2821, 0.8506], ["O", 0.8176, 0.655, 0.9586], ["O", 0.7623, 0.8122, 0.9069], ["O", 0.0372, 0.0142, 0.6429], ["Ta", 0.1567, 0.9827, 0.6655], ["O", 0.1463, 0.428, 0.9091], ["O", 0.6599, 0.5391, 0.7917], ["O", 0.694, 0.821, 0.9606], ["O", 0.1421, 0.1685, 0.8311], ["O", 0.3241, 0.1818, 0.9598], ["Ta", 0.8417, 0.4973, 0.932], ["Ta", 0.6131, 0.9191, 0.8264], ["O", 0.7622, 0.7789, 0.7024], ["O", 0.2032, 0.5931, 0.743], ["O", 0.6548, 0.7973, 0.6461], ["O", 0.6599, 0.4898, 0.6867], ["Ta", 0.2679, 0.7797, 0.7344], ["Mg", 0.4923, 0.3334, 0.9396], ["O", 0.5145, 0.5135, 0.9599], ["O", 0.0289, 0.9992, 0.9582], ["O", 0.1972, 0.86, 0.9611]]}, "structure_after_r2scan": {"lattice_angstrom": [[9.567, 5.524, 0.0], [-9.567, 5.524, 0.0], [0.0, 0.0, 46.363]], "sites_fractional": [["Ga", 0.996, 0.5003, 0.6038], ["Ga", 0.1659, 0.8317, 0.6051], ["Ga", 0.0031, 0.0017, 0.6042], ["Ga", 0.167, 0.3342, 0.6048], ["Ga", 0.3319, 0.6652, 0.6058], ["Ga", 0.3341, 0.1675, 0.607], ["Ga", 0.4963, 0.5, 0.6059], ["Ga", 0.6662, 0.8296, 0.6062], ["Ga", 0.5005, 0.9995, 0.6043], ["Ga", 0.6659, 0.3308, 0.6041], ["Ga", 0.8288, 0.6637, 0.6051], ["Ga", 0.8336, 0.1665, 0.6058], ["N", 0.1662, 0.6668, 0.5914], ["N", 0.3328, 0.9998, 0.5919], ["N", 0.1698, 0.169, 0.5911], ["N", 0.3322, 0.5008, 0.5909], ["N", 0.5004, 0.8319, 0.5919], ["N", 0.499, 0.3332, 0.5924], ["N", 0.664, 0.6645, 0.5912], ["N", 0.8332, 0.9986, 0.5925], ["N", 0.6674, 0.1654, 0.5908], ["N", 0.8291, 0.4988, 0.5904], ["N", 0.998, 0.8303, 0.5919], ["N", 0.9987, 0.3334, 0.5916], ["Ga", 0.1672, 0.667, 0.5493], ["Ga", 0.3333, 0.0004, 0.5495], ["Ga", 0.1679, 0.1676, 0.5493], ["Ga", 0.3334, 0.5004, 0.5493], ["Ga", 0.5001, 0.8328, 0.5496], ["Ga", 0.4995, 0.3334, 0.5498], ["Ga", 0.6661, 0.6662, 0.5494], ["Ga", 0.8329, 0.9997, 0.5497], ["Ga", 0.6671, 0.1666, 0.549], ["Ga", 0.8326, 0.5001, 0.5488], ["Ga", 0.9995, 0.8325, 0.5494], ["Ga", 0.9999, 0.3332, 0.5493], ["N", 0.0, 0.5, 0.5353], ["N", 0.1667, 0.8333, 0.5353], ["N", 0.0, 0.0, 0.5353], ["N", 0.1667, 0.3333, 0.5353], ["N", 0.3333, 0.6667, 0.5353], ["N", 0.3333, 0.1667, 0.5353], ["N", 0.5, 0.5, 0.5353], ["N", 0.6667, 0.8333, 0.5353], ["N", 0.5, 0.0, 0.5353], ["N", 0.6667, 0.3333, 0.5353], ["N", 0.8333, 0.6667, 0.5353], ["N", 0.8333, 0.1667, 0.5353], ["Ga", 0.0, 0.5, 0.4931], ["Ga", 0.1667, 0.8333, 0.4931], ["Ga", 0.0, 0.0, 0.4931], ["Ga", 0.1667, 0.3333, 0.4931], ["Ga", 0.3333, 0.6667, 0.4931], ["Ga", 0.3333, 0.1667, 0.4931], ["Ga", 0.5, 0.5, 0.4931], ["Ga", 0.6667, 0.8333, 0.4931], ["Ga", 0.5, 0.0, 0.4931], ["Ga", 0.6667, 0.3333, 0.4931], ["Ga", 0.8333, 0.6667, 0.4931], ["Ga", 0.8333, 0.1667, 0.4931], ["N", 0.1667, 0.6667, 0.4793], ["N", 0.3333, 1.0, 0.4793], ["N", 0.1667, 0.1667, 0.4793], ["N", 0.3333, 0.5, 0.4793], ["N", 0.5, 0.8333, 0.4793], ["N", 0.5, 0.3333, 0.4793], ["N", 0.6667, 0.6667, 0.4793], ["N", 0.8333, 1.0, 0.4793], ["N", 0.6667, 0.1667, 0.4793], ["N", 0.8333, 0.5, 0.4793], ["N", 0.0, 0.8333, 0.4793], ["N", 1.0, 0.3333, 0.4793], ["Ga", 0.1667, 0.6667, 0.4371], ["Ga", 0.3333, 1.0, 0.4371], ["Ga", 0.1667, 0.1667, 0.4371], ["Ga", 0.3333, 0.5, 0.4371], ["Ga", 0.5, 0.8333, 0.4371], ["Ga", 0.5, 0.3333, 0.4371], ["Ga", 0.6667, 0.6667, 0.4371], ["Ga", 0.8333, 1.0, 0.4371], ["Ga", 0.6667, 0.1667, 0.4371], ["Ga", 0.8333, 0.5, 0.4371], ["Ga", 0.0, 0.8333, 0.4371], ["Ga", 1.0, 0.3333, 0.4371], ["N", 0.0, 0.5, 0.4233], ["N", 0.1667, 0.8333, 0.4233], ["N", 0.0, 0.0, 0.4233], ["N", 0.1667, 0.3333, 0.4233], ["N", 0.3333, 0.6667, 0.4233], ["N", 0.3333, 0.1667, 0.4233], ["N", 0.5, 0.5, 0.4233], ["N", 0.6667, 0.8333, 0.4233], ["N", 0.5, 0.0, 0.4233], ["N", 0.6667, 0.3333, 0.4233], ["N", 0.8333, 0.6667, 0.4233], ["N", 0.8333, 0.1667, 0.4233], ["Ga", 0.0, 0.5, 0.3811], ["Ga", 0.1667, 0.8333, 0.3811], ["Ga", 0.0, 0.0, 0.3811], ["Ga", 0.1667, 0.3333, 0.3811], ["Ga", 0.3333, 0.6667, 0.3811], ["Ga", 0.3333, 0.1667, 0.3811], ["Ga", 0.5, 0.5, 0.3811], ["Ga", 0.6667, 0.8333, 0.3811], ["Ga", 0.5, 0.0, 0.3811], ["Ga", 0.6667, 0.3333, 0.3811], ["Ga", 0.8333, 0.6667, 0.3811], ["Ga", 0.8333, 0.1667, 0.3811], ["N", 0.1667, 0.6667, 0.3673], ["N", 0.3333, 1.0, 0.3673], ["N", 0.1667, 0.1667, 0.3673], ["N", 0.3333, 0.5, 0.3673], ["N", 0.5, 0.8333, 0.3673], ["N", 0.5, 0.3333, 0.3673], ["N", 0.6667, 0.6667, 0.3673], ["N", 0.8333, 1.0, 0.3673], ["N", 0.6667, 0.1667, 0.3673], ["N", 0.8333, 0.5, 0.3673], ["N", 0.0, 0.8333, 0.3673], ["N", 1.0, 0.3333, 0.3673], ["H", 0.3333, 1.0, 0.3453], ["H", 0.1667, 0.1667, 0.3453], ["H", 0.3333, 0.5, 0.3453], ["H", 0.5, 0.8333, 0.3453], ["H", 0.6667, 0.6667, 0.3453], ["H", 0.6667, 0.1667, 0.3453], ["H", 0.8333, 0.5, 0.3453], ["H", 0.0, 0.8333, 0.3453], ["H", 1.0, 0.3333, 0.3453], ["Ga", 0.9988, 0.4983, 0.9994], ["Ga", 0.1699, 0.8346, 0.0016], ["Ga", 0.0045, 0.0022, 0.9987], ["Ga", 0.1626, 0.3325, 0.9994], ["Ga", 0.3364, 0.6689, 0.9999], ["Ga", 0.3328, 0.169, 0.0002], ["Ga", 0.4995, 0.5005, 0.0006], ["Ga", 0.6696, 0.8335, 0.0004], ["Ga", 0.5034, 0.0026, 0.0025], ["Ga", 0.6694, 0.3347, 0.9976], ["Ga", 0.8331, 0.6662, 0.9993], ["Ga", 0.8357, 0.1665, 0.9994], ["N", 0.1666, 0.6657, 0.0132], ["N", 0.3339, 0.0031, 0.0147], ["N", 0.1667, 0.1682, 0.0139], ["N", 0.3327, 0.5001, 0.0131], ["N", 0.5041, 0.8335, 0.0145], ["N", 0.5019, 0.334, 0.0129], ["N", 0.6676, 0.6657, 0.014], ["N", 0.8369, 0.9987, 0.0135], ["N", 0.6709, 0.1714, 0.0136], ["N", 0.8339, 0.5012, 0.0132], ["N", 0.0004, 0.8326, 0.0129], ["N", 0.999, 0.3353, 0.0144], ["Ga", 0.1662, 0.6658, 0.0557], ["Ga", 0.3334, 0.001, 0.0564], ["Ga", 0.1663, 0.1669, 0.0557], ["Ga", 0.3328, 0.4997, 0.0555], ["Ga", 0.5008, 0.833, 0.0562], ["Ga", 0.5007, 0.3332, 0.0555], ["Ga", 0.6671, 0.6667, 0.056], ["Ga", 0.8341, 0.0001, 0.0556], ["Ga", 0.6683, 0.1685, 0.0556], ["Ga", 0.8332, 0.4999, 0.0554], ["Ga", 0.9994, 0.8333, 0.0556], ["Ga", 0.9997, 0.3336, 0.0559], ["N", 0.0, 0.5, 0.0698], ["N", 0.1667, 0.8333, 0.0698], ["N", 0.0, 0.0, 0.0698], ["N", 0.1667, 0.3333, 0.0698], ["N", 0.3333, 0.6667, 0.0698], ["N", 0.3333, 0.1667, 0.0698], ["N", 0.5, 0.5, 0.0698], ["N", 0.6667, 0.8333, 0.0698], ["N", 0.5, 0.0, 0.0698], ["N", 0.6667, 0.3333, 0.0698], ["N", 0.8333, 0.6667, 0.0698], ["N", 0.8333, 0.1667, 0.0698], ["Ga", 0.0, 0.5, 0.112], ["Ga", 0.1667, 0.8333, 0.112], ["Ga", 0.0, 0.0, 0.112], ["Ga", 0.1667, 0.3333, 0.112], ["Ga", 0.3333, 0.6667, 0.112], ["Ga", 0.3333, 0.1667, 0.112], ["Ga", 0.5, 0.5, 0.112], ["Ga", 0.6667, 0.8333, 0.112], ["Ga", 0.5, 0.0, 0.112], ["Ga", 0.6667, 0.3333, 0.112], ["Ga", 0.8333, 0.6667, 0.112], ["Ga", 0.8333, 0.1667, 0.112], ["N", 0.1667, 0.6667, 0.1258], ["N", 0.3333, 1.0, 0.1258], ["N", 0.1667, 0.1667, 0.1258], ["N", 0.3333, 0.5, 0.1258], ["N", 0.5, 0.8333, 0.1258], ["N", 0.5, 0.3333, 0.1258], ["N", 0.6667, 0.6667, 0.1258], ["N", 0.8333, 1.0, 0.1258], ["N", 0.6667, 0.1667, 0.1258], ["N", 0.8333, 0.5, 0.1258], ["N", 0.0, 0.8333, 0.1258], ["N", 1.0, 0.3333, 0.1258], ["Ga", 0.1667, 0.6667, 0.1681], ["Ga", 0.3333, 1.0, 0.1681], ["Ga", 0.1667, 0.1667, 0.1681], ["Ga", 0.3333, 0.5, 0.1681], ["Ga", 0.5, 0.8333, 0.1681], ["Ga", 0.5, 0.3333, 0.1681], ["Ga", 0.6667, 0.6667, 0.1681], ["Ga", 0.8333, 1.0, 0.1681], ["Ga", 0.6667, 0.1667, 0.1681], ["Ga", 0.8333, 0.5, 0.1681], ["Ga", 0.0, 0.8333, 0.1681], ["Ga", 1.0, 0.3333, 0.1681], ["N", 0.0, 0.5, 0.1819], ["N", 0.1667, 0.8333, 0.1819], ["N", 0.0, 0.0, 0.1819], ["N", 0.1667, 0.3333, 0.1819], ["N", 0.3333, 0.6667, 0.1819], ["N", 0.3333, 0.1667, 0.1819], ["N", 0.5, 0.5, 0.1819], ["N", 0.6667, 0.8333, 0.1819], ["N", 0.5, 0.0, 0.1819], ["N", 0.6667, 0.3333, 0.1819], ["N", 0.8333, 0.6667, 0.1819], ["N", 0.8333, 0.1667, 0.1819], ["Ga", 0.0, 0.5, 0.2241], ["Ga", 0.1667, 0.8333, 0.2241], ["Ga", 0.0, 0.0, 0.2241], ["Ga", 0.1667, 0.3333, 0.2241], ["Ga", 0.3333, 0.6667, 0.2241], ["Ga", 0.3333, 0.1667, 0.2241], ["Ga", 0.5, 0.5, 0.2241], ["Ga", 0.6667, 0.8333, 0.2241], ["Ga", 0.5, 0.0, 0.2241], ["Ga", 0.6667, 0.3333, 0.2241], ["Ga", 0.8333, 0.6667, 0.2241], ["Ga", 0.8333, 0.1667, 0.2241], ["N", 0.1667, 0.6667, 0.2379], ["N", 0.3333, 1.0, 0.2379], ["N", 0.1667, 0.1667, 0.2379], ["N", 0.3333, 0.5, 0.2379], ["N", 0.5, 0.8333, 0.2379], ["N", 0.5, 0.3333, 0.2379], ["N", 0.6667, 0.6667, 0.2379], ["N", 0.8333, 1.0, 0.2379], ["N", 0.6667, 0.1667, 0.2379], ["N", 0.8333, 0.5, 0.2379], ["N", 0.0, 0.8333, 0.2379], ["N", 1.0, 0.3333, 0.2379], ["H", 0.3333, 1.0, 0.2599], ["H", 0.1667, 0.1667, 0.2599], ["H", 0.3333, 0.5, 0.2599], ["H", 0.5, 0.8333, 0.2599], ["H", 0.6667, 0.6667, 0.2599], ["H", 0.6667, 0.1667, 0.2599], ["H", 0.8333, 0.5, 0.2599], ["H", 0.0, 0.8333, 0.2599], ["H", 1.0, 0.3333, 0.2599], ["O", 0.7951, 0.6364, 0.6449], ["O", 0.8358, 0.3366, 0.6877], ["O", 0.8514, 0.3522, 0.9122], ["O", 0.9335, 0.5859, 0.8023], ["O", 0.171, 0.8385, 0.6463], ["O", 0.19, 0.9709, 0.8023], ["O", 0.2804, 0.9457, 0.8639], ["O", 0.1345, 0.3291, 0.9612], ["O", 0.0079, 0.2222, 0.7917], ["Ta", 0.5908, 0.8017, 0.8852], ["Mg", 0.0842, 0.7618, 0.8158], ["O", 0.4819, 0.6525, 0.6884], ["Ta", 0.1268, 0.7821, 0.88], ["O", 0.0971, 0.924, 0.905], ["O", 0.4932, 0.9936, 0.964], ["Mg", 0.8061, 0.2001, 0.8808], ["O", 0.9937, 0.9757, 0.7483], ["Mg", 0.1511, 0.3994, 0.7625], ["Ta", 0.3073, 0.4857, 0.6717], ["O", 0.978, 0.5245, 0.6425], ["O", 0.1964, 0.2411, 0.7526], ["O", 0.956, 0.3344, 0.7486], ["Mg", 0.9388, 0.7534, 0.7227], ["Ta", 0.1025, 0.3108, 0.8308], ["Mg", 0.4827, 0.8254, 0.6692], ["O", 0.6711, 0.3578, 0.9577], ["O", 0.6628, 0.9999, 0.8657], ["O", 0.2537, 0.747, 0.8002], ["O", 0.1194, 0.7941, 0.7407], ["Ta", 0.6576, 0.6552, 0.9374], ["O", 0.2712, 0.1116, 0.7005], ["Mg", 0.5691, 0.0488, 0.7265], ["O", 0.4217, 0.2494, 0.8415], ["O", 0.6499, 0.9965, 0.6916], ["Ta", 0.7836, 0.4852, 0.7802], ["O", 0.9705, 0.619, 0.693], ["O", 0.1695, 0.3483, 0.6442], ["O", 0.1596, 0.6637, 0.8517], ["Mg", 0.9878, 0.487, 0.7229], ["O", 0.7524, 0.0232, 0.8018], ["O", 0.741, 0.0637, 0.7444], ["O", 0.4212, 0.9341, 0.7535], ["Mg", 0.4466, 0.2773, 0.6842], ["O", 0.3266, 0.365, 0.695], ["O", 0.6744, 0.5077, 0.9147], ["Ta", 0.2907, 0.6428, 0.8275], ["O", 0.2633, 0.4604, 0.8518], ["O", 0.5258, 0.8986, 0.9113], ["O", 0.9195, 0.1514, 0.9097], ["Mg", 0.2447, 0.0725, 0.8395], ["O", 0.1454, 0.4843, 0.6876], ["Mg", 0.6057, 0.6183, 0.8228], ["O", 0.9395, 0.6364, 0.9035], ["O", 0.9904, 0.7757, 0.8528], ["Ta", 0.8235, 0.4924, 0.669], ["O", 0.2289, 0.7498, 0.9099], ["Ta", 0.649, 0.6606, 0.6726], ["Ta", 0.6665, 0.152, 0.6683], ["Mg", 0.9983, 0.2898, 0.6719], ["O", 0.4888, 0.7184, 0.8106], ["O", 0.8337, 0.1753, 0.6458], ["O", 0.9715, 0.4818, 0.9588], ["O", 0.852, 0.1542, 0.9611], ["Ta", 0.5361, 0.3446, 0.8709], ["O", 0.6825, 0.7874, 0.8499], ["Ta", 0.1945, 0.001, 0.9388], ["O", 0.3462, 0.7008, 0.9609], ["O", 0.3634, 0.0252, 0.9202], ["O", 0.431, 0.7449, 0.8612], ["O", 0.8487, 0.5517, 0.7435], ["Mg", 0.4701, 0.0244, 0.8825], ["O", 0.1886, 0.4758, 0.8031], ["Mg", 0.0982, 0.0811, 0.7868], ["O", 0.9934, 0.1474, 0.7013], ["Ta", 0.0009, 0.316, 0.9334], ["O", 0.3148, 0.7984, 0.6967], ["O", 0.0402, 0.9159, 0.6959], ["O", 0.4766, 0.5052, 0.6454], ["O", 0.6506, 0.527, 0.8557], ["O", 0.4071, 0.3343, 0.8995], ["Mg", 0.3184, 0.4612, 0.894], ["O", 0.3344, 0.1545, 0.6471], ["Mg", 0.8167, 0.6918, 0.8757], ["O", 0.4939, 0.9831, 0.8209], ["Mg", 0.3527, 0.9504, 0.7923], ["O", 0.6104, 0.2286, 0.88], ["O", 0.5566, 0.1764, 0.6968], ["Mg", 0.1551, 0.6627, 0.6676], ["O", 0.5014, 0.6294, 0.9079], ["Ta", 0.8339, 0.1914, 0.7738], ["O", 0.6775, 0.3175, 0.6442], ["O", 0.5264, 0.0078, 0.644], ["Mg", 0.8029, 0.9754, 0.7123], ["Mg", 0.8573, 0.9984, 0.9388], ["O", 0.3229, 0.6665, 0.6456], ["O", 0.7334, 0.2848, 0.7834], ["Ta", 0.375, 0.8525, 0.9384], ["Ta", 0.1182, 0.1121, 0.7223], ["O", 0.946, 0.2774, 0.8495], ["O", 0.8151, 0.6505, 0.9583], ["O", 0.7574, 0.8049, 0.9063], ["O", 0.0415, 0.0136, 0.643], ["Ta", 0.1663, 0.9906, 0.6653], ["O", 0.1419, 0.4219, 0.9087], ["O", 0.656, 0.5363, 0.7912], ["O", 0.6926, 0.8171, 0.9603], ["O", 0.1336, 0.1606, 0.8306], ["O", 0.3233, 0.1784, 0.9597], ["Ta", 0.8381, 0.4928, 0.9318], ["Ta", 0.6098, 0.9137, 0.8265], ["O", 0.763, 0.7764, 0.7021], ["O", 0.1952, 0.5814, 0.7431], ["O", 0.6568, 0.801, 0.6458], ["O", 0.6554, 0.488, 0.6859], ["Ta", 0.2672, 0.7713, 0.7361], ["Mg", 0.49, 0.3308, 0.9394], ["O", 0.512, 0.5101, 0.96], ["O", 0.0273, 0.9961, 0.9584], ["O", 0.1938, 0.8561, 0.961]]}, "definitions": "The barrier for holes is the channel's valence edge less the insulator's, and that for electrons is the insulator's conduction edge less the channel's. By our own rule, the glass's valence edge passes over one filled level for every 20 anions, which in oxides usually puts it 0.2 to 0.7 eV under the highest, and with nitrogen can put it further. Its conduction edge passes over up to as many empty levels that are spread over fewer than ten atoms.", "run_times": ["r²SCAN and HSE06 on the channel's crystal (4 atoms): 11 s on 16 vCPUs (Intel Xeon).", "melt, quench and vibrations of the glass with PET-MAD, 6 runs (110 atoms): 1,496 to 3,610 s each on 4 vCPUs (AMD EPYC).", "r²SCAN relaxation of the glass in the DFT code, 6 runs (110 atoms): 138 to 618 s each on 16 vCPUs (AMD EPYC, Intel Xeon).", "levels of the glass in the DFT code, once with HSE06 and twice with dielectric-dependent PBE0, 6 runs (110 atoms): 251 to 332 s each on 16 vCPUs (AMD EPYC).", "melt and quench of the insulator on the channel with PET-MAD, 10 runs (287 atoms): 865 to 2,261 s each on 16 vCPUs (AMD EPYC, Intel Xeon).", "r²SCAN relaxation of the stack in the DFT code, 10 runs (377 atoms): 308 to 998 s each on 16 vCPUs (AMD EPYC, Intel Xeon)."]}